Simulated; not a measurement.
{"material": "amorphous Ti₀.₅Y₀.₅O₁.₀₇N₀.₄₆ on Ge", "family": "amorphous insulators on silicon, germanium and other cubic channels", "design": {"channel": "Ge", "host": "Y", "guest": "Ti", "share": 0.5, "nitrogen": 0.3}, "what": "one periodic stack of amorphous Ti₀.₅Y₀.₅O₁.₀₇N₀.₄₆ and Ge(001), with two interfaces", "formula": "Ti26Y26Ge88N28O65", "method": "A stack is periodic, with two abrupt interfaces on Ge(001), and has no native oxide, interlayer, hydrogen or fixed charge. The insulator has just enough extra anions to take the electrons of the faces' cut bonds. The insulator was melted and quenched between the faces by the learned potential PET-MAD, with every mass set to 25 u, under restraints that keep the channel whole, its back bonds free of anions, the anions apart and the film unpolarised. Then r²SCAN relaxed it for up to about eight steps at one k-point, with the channel's inner planes held, and lined up the two sides by the potentials at their atoms. The insulator's edges are medians over 6 cells of the glass alone, which PET-MAD quenched and r²SCAN relaxed. They are from PBE0 with 1/ε∞ of exact exchange, in one snapshot of PET-MAD's zero-point and 300 K vibrations. The channel's edges are HSE06's at r²SCAN's lattice, with the valence edge raised as spin–orbit coupling raises r²SCAN's. The code is our DFT code, but for the channel's lattice and spin–orbit shift and the glass's ε∞, which are VASP's.", "check_against_measurements": {"summary": "This method failed its check, against internal photoemission from one group on 12 channels and photoemission from seven groups on silicon. Between channels, a change in the insulator's conduction edge over the channel's valence edge was 0.68 eV off (root mean square), where 0.5 was allowed and predicting no change gives 0.70. A change of insulator was 0.69 eV off for electrons, against 0.64, and 0.87 for holes, against 0.92. Without silica, both were about twice as far off as predicting no change. Against internal photoemission, the conduction edges of insulators other than silica lay 0.5 eV too low on silicon, on average, and 0.5 eV too high on germanium. Barriers for holes were 0.7 eV too high on average, and Al₂O₃'s and HfO₂'s on silicon 0.9 to 2.3 eV too high. Nine of the alloy channels weren't compared, SiGe among them. The channel's gap, which the barrier for electrons subtracts, is unchecked, as are the density, the permittivity and the bonds.", "properties": {}}, "caveats": ["The potential feels no long-range field, and it sets where the ions near the interface end up, and so the interface's dipole. Melting eight pairs again in r²SCAN moved their mean barriers by up to 0.7 eV, and the standard errors leave that out.", "A stack has a gap if r²SCAN gives it over 0.3 eV at its one k-point. The others are averaged in, and the mean is unsound if they are the majority.", "By our own rule, a cell is partly crystallised if its cations' strongest Bragg peak is over half a perfect crystal's. Glassy ones have 0.15 to 0.4 of it, and some lie between.", "The hybrid's gaps of these glasses can miss those of real films by about 2 eV either way. Silica's is 9.9 eV against a measured 8.9 (Afanas'ev and Stesmans, 2000)."], "this_stack": {"electron_barrier_ev": 1.415, "hole_barrier_ev": 1.978, "r2scan_gap_at_one_k_point_ev": 0.896}, "mean_of_all_stacks": {"electron_barrier_ev": 1.512, "hole_barrier_ev": 1.881, "percent_with_a_gap": 70.0}, "partly_crystallised": false, "strongest_bragg_peak_of_the_cations": 0.255, "mean_atom_of_the_channel_faces": {"bonds_to_insulator_anions": 2.0, "bonds_to_insulator_cations": 0.125, "bonds_along_the_face": 0.0, "share_with_under_four_bonds": 0.0}, "largest_force_left_ev_angstrom": 0.144, "quench_ps": 14.1, "structure_from_learned_potential": {"lattice_angstrom": [[11.361, 0.0, 0.0], [0.0, 11.361, 0.0], [0.0, 0.0, 31.256]], "sites_fractional": [["Ge", 0.0192, 0.009, 0.4505], ["Ge", 0.2241, 0.2461, 0.4606], ["Ge", 0.9706, 0.4698, 0.4601], ["Ge", 0.2719, 0.7594, 0.4636], ["Ge", 0.4811, 0.9827, 0.4543], ["Ge", 0.7542, 0.2668, 0.446], ["Ge", 0.5307, 0.5182, 0.4621], ["Ge", 0.7502, 0.7194, 0.4527], ["Ge", 0.1188, 0.3753, 0.4113], ["Ge", 0.3675, 0.1319, 0.4126], ["Ge", 0.1409, 0.8691, 0.4112], ["Ge", 0.3768, 0.6204, 0.4159], ["Ge", 0.6237, 0.3892, 0.4061], ["Ge", 0.8761, 0.1227, 0.4076], ["Ge", 0.6319, 0.8745, 0.4111], ["Ge", 0.8852, 0.6124, 0.4077], ["Ge", 0.9995, 0.2502, 0.3636], ["Ge", 0.2524, 0.0019, 0.3643], ["Ge", 0.0056, 0.7521, 0.3655], ["Ge", 0.2504, 0.5007, 0.3671], ["Ge", 0.4983, 0.2522, 0.3654], ["Ge", 0.7504, 0.9993, 0.3638], ["Ge", 0.5, 0.7465, 0.3667], ["Ge", 0.7524, 0.503, 0.3611], ["Ge", 0.125, 0.125, 0.318], ["Ge", 0.375, 0.375, 0.318], ["Ge", 0.125, 0.625, 0.318], ["Ge", 0.375, 0.875, 0.318], ["Ge", 0.625, 0.125, 0.318], ["Ge", 0.875, 0.375, 0.318], ["Ge", 0.625, 0.625, 0.318], ["Ge", 0.875, 0.875, 0.318], ["Ge", 0.0, 0.0, 0.2726], ["Ge", 0.25, 0.25, 0.2726], ["Ge", 0.0, 0.5, 0.2726], ["Ge", 0.25, 0.75, 0.2726], ["Ge", 0.5, 0.0, 0.2726], ["Ge", 0.75, 0.25, 0.2726], ["Ge", 0.5, 0.5, 0.2726], ["Ge", 0.75, 0.75, 0.2726], ["Ge", 0.125, 0.375, 0.2272], ["Ge", 0.375, 0.125, 0.2272], ["Ge", 0.125, 0.875, 0.2272], ["Ge", 0.375, 0.625, 0.2272], ["Ge", 0.625, 0.375, 0.2272], ["Ge", 0.875, 0.125, 0.2272], ["Ge", 0.625, 0.875, 0.2272], ["Ge", 0.875, 0.625, 0.2272], ["Ge", 0.0, 0.25, 0.1817], ["Ge", 0.25, 0.0, 0.1817], ["Ge", 0.0, 0.75, 0.1817], ["Ge", 0.25, 0.5, 0.1817], ["Ge", 0.5, 0.25, 0.1817], ["Ge", 0.75, 0.0, 0.1817], ["Ge", 0.5, 0.75, 0.1817], ["Ge", 0.75, 0.5, 0.1817], ["Ge", 0.125, 0.125, 0.1363], ["Ge", 0.375, 0.375, 0.1363], ["Ge", 0.125, 0.625, 0.1363], ["Ge", 0.375, 0.875, 0.1363], ["Ge", 0.625, 0.125, 0.1363], ["Ge", 0.875, 0.375, 0.1363], ["Ge", 0.625, 0.625, 0.1363], ["Ge", 0.875, 0.875, 0.1363], ["Ge", 0.0013, 0.0032, 0.0869], ["Ge", 0.2518, 0.2497, 0.0859], ["Ge", 0.0072, 0.4912, 0.0918], ["Ge", 0.2497, 0.7562, 0.0894], ["Ge", 0.4998, 0.9998, 0.0896], ["Ge", 0.7527, 0.2449, 0.0885], ["Ge", 0.5038, 0.4934, 0.089], ["Ge", 0.7534, 0.7473, 0.0907], ["Ge", 0.1348, 0.3887, 0.0395], ["Ge", 0.3759, 0.1162, 0.039], ["Ge", 0.1328, 0.8856, 0.0394], ["Ge", 0.3792, 0.627, 0.0468], ["Ge", 0.6193, 0.3566, 0.0421], ["Ge", 0.8743, 0.124, 0.0379], ["Ge", 0.6395, 0.8846, 0.0461], ["Ge", 0.8707, 0.6045, 0.0495], ["Ge", 0.9917, 0.273, 0.9956], ["Ge", 0.286, 0.979, 0.982], ["Ge", 0.0118, 0.7233, 0.0114], ["Ge", 0.2394, 0.5547, 0.9933], ["Ge", 0.5187, 0.2134, 0.991], ["Ge", 0.7248, 0.0189, 0.9893], ["Ge", 0.5076, 0.7603, 0.0053], ["Ge", 0.7586, 0.4715, 0.9988], ["O", 0.1963, 0.4512, 0.8733], ["O", 0.593, 0.5003, 0.8059], ["N", 0.8376, 0.1787, 0.5259], ["O", 0.398, 0.862, 0.9841], ["O", 0.1104, 0.1319, 0.4703], ["Y", 0.5261, 0.4332, 0.9152], ["O", 0.9094, 0.7624, 0.9691], ["O", 0.8786, 0.3749, 0.9718], ["O", 0.892, 0.1383, 0.8864], ["O", 0.1928, 0.2672, 0.6093], ["O", 0.9777, 0.384, 0.8883], ["Y", 0.1473, 0.6112, 0.6493], ["Y", 0.4661, 0.2508, 0.5225], ["N", 0.6376, 0.1873, 0.5657], ["O", 0.3429, 0.9323, 0.8072], ["Y", 0.7274, 0.8446, 0.6246], ["O", 0.59, 0.2885, 0.7703], ["Ti", 0.2336, 0.3372, 0.8215], ["O", 0.8403, 0.8809, 0.7547], ["Y", 0.5802, 0.5463, 0.5757], ["N", 0.3523, 0.7487, 0.8923], ["O", 0.3271, 0.6196, 0.6846], ["O", 0.8471, 0.3757, 0.4706], ["N", 0.0138, 0.8548, 0.8947], ["O", 0.1711, 0.9931, 0.6543], ["Y", 0.0343, 0.0486, 0.911], ["Y", 0.7075, 0.0757, 0.8906], ["Ti", 0.2895, 0.6801, 0.5623], ["Y", 0.3809, 0.2646, 0.6409], ["Y", 0.6359, 0.6968, 0.7256], ["O", 0.9351, 0.8166, 0.5865], ["O", 0.5344, 0.8916, 0.5929], ["Ti", 0.6215, 0.8528, 0.833], ["Ti", 0.1205, 0.1554, 0.6422], ["N", 0.4265, 0.5356, 0.8649], ["O", 0.7641, 0.609, 0.7646], ["O", 0.2951, 0.2518, 0.8704], ["O", 0.5937, 0.9704, 0.7867], ["O", 0.7882, 0.7374, 0.6807], ["O", 0.9643, 0.3066, 0.579], ["Y", 0.9429, 0.5266, 0.7497], ["Ti", 0.534, 0.0571, 0.6015], ["N", 0.3456, 0.4256, 0.7868], ["N", 0.2121, 0.7141, 0.5126], ["O", 0.7069, 0.6975, 0.5746], ["O", 0.298, 0.6472, 0.7738], ["N", 0.1271, 0.4862, 0.7171], ["O", 0.1622, 0.0501, 0.8564], ["Y", 0.3668, 0.0802, 0.86], ["O", 0.7512, 0.4473, 0.5655], ["Y", 0.415, 0.8178, 0.6507], ["O", 0.8441, 0.7336, 0.5001], ["Ti", 0.8826, 0.8658, 0.5327], ["Ti", 0.6997, 0.0998, 0.5225], ["O", 0.2449, 0.1897, 0.6885], ["N", 0.6725, 0.0424, 0.6381], ["N", 0.7513, 0.4208, 0.8599], ["Ti", 0.2926, 0.5886, 0.8944], ["O", 0.0362, 0.0592, 0.5985], ["O", 0.7317, 0.1897, 0.8273], ["Ti", 0.2758, 0.5147, 0.735], ["O", 0.1635, 0.0007, 0.7387], ["Y", 0.0688, 0.2681, 0.7423], ["Y", 0.1983, 0.8472, 0.8636], ["Y", 0.88, 0.5897, 0.5636], ["N", 0.3243, 0.508, 0.9462], ["O", 0.736, 0.9339, 0.542], ["Y", 0.2387, 0.3257, 0.9284], ["Ti", 0.441, 0.8539, 0.9193], ["Ti", 0.7866, 0.2849, 0.5722], ["N", 0.7905, 0.2652, 0.6343], ["O", 0.5298, 0.7543, 0.7859], ["O", 0.1334, 0.6574, 0.8779], ["O", 0.5149, 0.4436, 0.5121], ["O", 0.2394, 0.542, 0.5885], ["Ti", 0.6326, 0.3263, 0.8263], ["Ti", 0.9072, 0.8157, 0.7068], ["Y", 0.7466, 0.7343, 0.9271], ["Ti", 0.466, 0.525, 0.6694], ["N", 0.6997, 0.5179, 0.9468], ["N", 0.256, 0.2942, 0.5134], ["Ti", 0.4511, 0.9109, 0.7637], ["Y", 0.4102, 0.2643, 0.7466], ["O", 0.6272, 0.6431, 0.4796], ["Y", 0.5662, 0.8178, 0.5299], ["Ti", 0.2889, 0.0297, 0.7021], ["O", 0.998, 0.7165, 0.7414], ["Ti", 0.0353, 0.5223, 0.8598], ["N", 0.427, 0.0631, 0.7363], ["O", 0.5857, 0.5081, 0.7072], ["O", 0.0022, 0.5148, 0.6128], ["N", 0.1207, 0.6522, 0.9746], ["Y", 0.1782, 0.7928, 0.7498], ["Y", 0.0226, 0.1451, 0.538], ["Ti", 0.8382, 0.4566, 0.912], ["Y", 0.1337, 0.4071, 0.5609], ["O", 0.5358, 0.2314, 0.687], ["Y", 0.9084, 0.2786, 0.8339], ["O", 0.4505, 0.6778, 0.5517], ["O", 0.4061, 0.8512, 0.475], ["O", 0.0737, 0.3832, 0.8069], ["O", 0.6359, 0.1996, 0.4758], ["Ti", 0.5538, 0.0606, 0.6915], ["N", 0.0901, 0.877, 0.8042], ["N", 0.5406, 0.9334, 0.8768], ["N", 0.3068, 0.9857, 0.9229], ["O", 0.0862, 0.2099, 0.9547], ["N", 0.9328, 0.5866, 0.8196], ["O", 0.0586, 0.7805, 0.6675], ["O", 0.3359, 0.862, 0.7144], ["O", 0.4322, 0.2895, 0.9517], ["Y", 0.7074, 0.3401, 0.7146], ["Ti", 0.7513, 0.5742, 0.8241], ["Y", 0.9147, 0.7984, 0.8208], ["O", 0.5311, 0.0165, 0.5076], ["O", 0.7682, 0.9429, 0.9413], ["O", 0.2578, 0.7667, 0.6106], ["O", 0.8628, 0.4471, 0.6856], ["N", 0.4316, 0.0383, 0.6511], ["N", 0.9754, 0.9641, 0.5033], ["O", 0.769, 0.9396, 0.8386], ["N", 0.9112, 0.6006, 0.9032], ["N", 0.6284, 0.1266, 0.9622], ["Ti", 0.8116, 0.1108, 0.6616], ["O", 0.7401, 0.1315, 0.7138], ["Ti", 0.0215, 0.7138, 0.9239], ["O", 0.5366, 0.6639, 0.6457], ["Y", 0.7733, 0.0533, 0.7785], ["N", 0.7145, 0.7144, 0.8524], ["Ti", 0.9298, 0.3577, 0.644], ["O", 0.5391, 0.2747, 0.8677], ["O", 0.562, 0.7488, 0.9509], ["Ti", 0.4392, 0.5605, 0.8084], ["O", 0.4803, 0.4335, 0.6209], ["N", 0.899, 0.9521, 0.6629], ["O", 0.3667, 0.4037, 0.6973], ["O", 0.0041, 0.5069, 0.5141], ["Ti", 0.12, 0.0396, 0.7966], ["O", 0.4191, 0.1704, 0.5813], ["N", 0.9971, 0.2229, 0.6729], ["O", 0.8694, 0.3382, 0.7623], ["N", 0.2268, 0.2041, 0.7859], ["O", 0.9787, 0.1225, 0.7876], ["Ti", 0.0309, 0.9114, 0.6317], ["O", 0.5687, 0.8807, 0.7014]]}, "structure_after_r2scan": {"lattice_angstrom": [[11.361, 0.0, 0.0], [0.0, 11.361, 0.0], [0.0, 0.0, 31.256]], "sites_fractional": [["Ge", 0.0148, 0.0043, 0.45], ["Ge", 0.2201, 0.2396, 0.4606], ["Ge", 0.9669, 0.4651, 0.4601], ["Ge", 0.2689, 0.7565, 0.4623], ["Ge", 0.478, 0.978, 0.4542], ["Ge", 0.7534, 0.2618, 0.4456], ["Ge", 0.5274, 0.5106, 0.4583], ["Ge", 0.7433, 0.713, 0.453], ["Ge", 0.1179, 0.3713, 0.4118], ["Ge", 0.3663, 0.1285, 0.413], ["Ge", 0.138, 0.8673, 0.4112], ["Ge", 0.3737, 0.6183, 0.4153], ["Ge", 0.6256, 0.3833, 0.4045], ["Ge", 0.8753, 0.1197, 0.4075], ["Ge", 0.6298, 0.8722, 0.4122], ["Ge", 0.8818, 0.6105, 0.4085], ["Ge", 0.9984, 0.2489, 0.3633], ["Ge", 0.2501, 1.0, 0.364], ["Ge", 0.0031, 0.7498, 0.3652], ["Ge", 0.2482, 0.4982, 0.3663], ["Ge", 0.4964, 0.249, 0.3646], ["Ge", 0.7488, 0.9972, 0.3636], ["Ge", 0.4988, 0.7445, 0.3665], ["Ge", 0.7523, 0.5018, 0.3605], ["Ge", 0.125, 0.125, 0.318], ["Ge", 0.375, 0.375, 0.318], ["Ge", 0.125, 0.625, 0.318], ["Ge", 0.375, 0.875, 0.318], ["Ge", 0.625, 0.125, 0.318], ["Ge", 0.875, 0.375, 0.318], ["Ge", 0.625, 0.625, 0.318], ["Ge", 0.875, 0.875, 0.318], ["Ge", 0.0, 0.0, 0.2726], ["Ge", 0.25, 0.25, 0.2726], ["Ge", 0.0, 0.5, 0.2726], ["Ge", 0.25, 0.75, 0.2726], ["Ge", 0.5, 0.0, 0.2726], ["Ge", 0.75, 0.25, 0.2726], ["Ge", 0.5, 0.5, 0.2726], ["Ge", 0.75, 0.75, 0.2726], ["Ge", 0.125, 0.375, 0.2272], ["Ge", 0.375, 0.125, 0.2272], ["Ge", 0.125, 0.875, 0.2272], ["Ge", 0.375, 0.625, 0.2272], ["Ge", 0.625, 0.375, 0.2272], ["Ge", 0.875, 0.125, 0.2272], ["Ge", 0.625, 0.875, 0.2272], ["Ge", 0.875, 0.625, 0.2272], ["Ge", 0.0, 0.25, 0.1817], ["Ge", 0.25, 0.0, 0.1817], ["Ge", 0.0, 0.75, 0.1817], ["Ge", 0.25, 0.5, 0.1817], ["Ge", 0.5, 0.25, 0.1817], ["Ge", 0.75, 0.0, 0.1817], ["Ge", 0.5, 0.75, 0.1817], ["Ge", 0.75, 0.5, 0.1817], ["Ge", 0.125, 0.125, 0.1363], ["Ge", 0.375, 0.375, 0.1363], ["Ge", 0.125, 0.625, 0.1363], ["Ge", 0.375, 0.875, 0.1363], ["Ge", 0.625, 0.125, 0.1363], ["Ge", 0.875, 0.375, 0.1363], ["Ge", 0.625, 0.625, 0.1363], ["Ge", 0.875, 0.875, 0.1363], ["Ge", 0.9995, 0.0064, 0.088], ["Ge", 0.2495, 0.2528, 0.0865], ["Ge", 0.0026, 0.496, 0.0932], ["Ge", 0.2466, 0.7602, 0.0897], ["Ge", 0.4964, 0.0039, 0.0896], ["Ge", 0.7504, 0.247, 0.089], ["Ge", 0.5006, 0.4962, 0.0895], ["Ge", 0.7488, 0.7514, 0.092], ["Ge", 0.1324, 0.3962, 0.042], ["Ge", 0.3771, 0.1269, 0.0384], ["Ge", 0.1294, 0.8929, 0.0399], ["Ge", 0.3755, 0.63, 0.0474], ["Ge", 0.6178, 0.3617, 0.0431], ["Ge", 0.8724, 0.127, 0.0384], ["Ge", 0.6363, 0.8887, 0.0467], ["Ge", 0.8638, 0.6085, 0.0517], ["Ge", 0.9894, 0.283, 0.9994], ["Ge", 0.2872, 0.9892, 0.9821], ["Ge", 0.999, 0.7354, 0.0167], ["Ge", 0.2283, 0.5635, 0.9962], ["Ge", 0.5207, 0.225, 0.9898], ["Ge", 0.7205, 0.0243, 0.9904], ["Ge", 0.5, 0.7676, 0.0077], ["Ge", 0.7552, 0.4775, 0.0008], ["O", 0.1841, 0.4671, 0.8676], ["O", 0.588, 0.4979, 0.8038], ["N", 0.835, 0.1738, 0.5273], ["O", 0.3904, 0.8674, 0.9868], ["O", 0.106, 0.1266, 0.4699], ["Y", 0.5421, 0.4299, 0.9057], ["O", 0.8948, 0.7604, 0.9733], ["O", 0.876, 0.3812, 0.9751], ["O", 0.8916, 0.1403, 0.8876], ["O", 0.1969, 0.2695, 0.6097], ["O", 0.9699, 0.3898, 0.888], ["Y", 0.1416, 0.6151, 0.6472], ["Y", 0.4596, 0.235, 0.5198], ["N", 0.6348, 0.183, 0.5659], ["O", 0.3341, 0.9313, 0.8085], ["Y", 0.6982, 0.8244, 0.6253], ["O", 0.579, 0.275, 0.768], ["Ti", 0.2239, 0.3479, 0.8178], ["O", 0.8208, 0.8811, 0.7484], ["Y", 0.5784, 0.5323, 0.5665], ["N", 0.3478, 0.754, 0.895], ["O", 0.3344, 0.6318, 0.6804], ["O", 0.8438, 0.3713, 0.471], ["N", 0.0432, 0.8772, 0.9151], ["O", 0.1632, 0.9939, 0.6566], ["Y", 0.0447, 0.071, 0.9135], ["Y", 0.7124, 0.0659, 0.8906], ["Ti", 0.2846, 0.6775, 0.5611], ["Y", 0.3809, 0.2752, 0.6394], ["Y", 0.6337, 0.7002, 0.7272], ["O", 0.9405, 0.8044, 0.5844], ["O", 0.5163, 0.8856, 0.5918], ["Ti", 0.6177, 0.8431, 0.8347], ["Ti", 0.1215, 0.1531, 0.6398], ["N", 0.4192, 0.5374, 0.8636], ["O", 0.768, 0.6301, 0.7687], ["O", 0.27, 0.2627, 0.8709], ["O", 0.5795, 0.9702, 0.7915], ["O", 0.7823, 0.7282, 0.679], ["O", 0.9651, 0.2979, 0.5806], ["Y", 0.9434, 0.5128, 0.7518], ["Ti", 0.52, 0.0493, 0.6027], ["N", 0.3364, 0.4338, 0.7832], ["N", 0.2077, 0.7115, 0.5114], ["O", 0.6969, 0.6897, 0.5729], ["O", 0.3029, 0.6572, 0.7714], ["N", 0.129, 0.5315, 0.7151], ["O", 0.1531, 0.0508, 0.8548], ["Y", 0.3501, 0.1067, 0.8488], ["O", 0.7527, 0.4411, 0.5653], ["Y", 0.3997, 0.8144, 0.6519], ["O", 0.8363, 0.7288, 0.5003], ["Ti", 0.8765, 0.8602, 0.533], ["Ti", 0.6965, 0.0949, 0.5233], ["O", 0.2472, 0.1936, 0.6903], ["N", 0.6576, 0.0305, 0.638], ["N", 0.7314, 0.4193, 0.8664], ["Ti", 0.2861, 0.5955, 0.8938], ["O", 0.0401, 0.0539, 0.5971], ["O", 0.7283, 0.1809, 0.8292], ["Ti", 0.2796, 0.5306, 0.7312], ["O", 0.1513, 0.0189, 0.7419], ["Y", 0.0935, 0.2208, 0.7411], ["Y", 0.1939, 0.8547, 0.8683], ["Y", 0.8791, 0.5867, 0.5636], ["N", 0.2973, 0.5187, 0.9466], ["O", 0.7276, 0.9272, 0.5426], ["Y", 0.2392, 0.3361, 0.9299], ["Ti", 0.4371, 0.8612, 0.9211], ["Ti", 0.7841, 0.2779, 0.5727], ["N", 0.7899, 0.2545, 0.6353], ["O", 0.5231, 0.7518, 0.7875], ["O", 0.1252, 0.6721, 0.884], ["O", 0.5095, 0.4312, 0.5075], ["O", 0.2351, 0.5396, 0.5872], ["Ti", 0.6355, 0.3185, 0.8203], ["Ti", 0.8983, 0.8121, 0.7031], ["Y", 0.7383, 0.7343, 0.9285], ["Ti", 0.4729, 0.5355, 0.6671], ["N", 0.6964, 0.5232, 0.9495], ["N", 0.2504, 0.284, 0.5142], ["Ti", 0.4436, 0.9077, 0.7662], ["Y", 0.4017, 0.2694, 0.7439], ["O", 0.621, 0.6343, 0.4799], ["Y", 0.5577, 0.8132, 0.5289], ["Ti", 0.2877, 0.0285, 0.7019], ["O", 0.9781, 0.7153, 0.7435], ["Ti", 0.024, 0.5389, 0.8669], ["N", 0.422, 0.0622, 0.7367], ["O", 0.586, 0.5108, 0.7071], ["O", 0.9968, 0.51, 0.6137], ["N", 0.1094, 0.662, 0.9818], ["Y", 0.1644, 0.7812, 0.7483], ["Y", 0.0204, 0.1393, 0.5369], ["Ti", 0.8327, 0.4601, 0.9145], ["Y", 0.1307, 0.4018, 0.5607], ["O", 0.5277, 0.2292, 0.6851], ["Y", 0.9026, 0.2809, 0.8333], ["O", 0.4454, 0.6712, 0.5515], ["O", 0.4031, 0.8475, 0.4755], ["O", 0.0653, 0.3574, 0.7924], ["O", 0.6367, 0.1935, 0.4757], ["Ti", 0.5443, 0.0568, 0.693], ["N", 0.0737, 0.8634, 0.8064], ["N", 0.5526, 0.9187, 0.881], ["N", 0.3101, 0.9981, 0.9239], ["O", 0.0866, 0.2277, 0.9581], ["N", 0.9301, 0.5725, 0.8215], ["O", 0.0555, 0.784, 0.6705], ["O", 0.319, 0.8647, 0.7156], ["O", 0.4398, 0.3056, 0.9501], ["Y", 0.6966, 0.3369, 0.7144], ["Ti", 0.7418, 0.563, 0.825], ["Y", 0.8899, 0.7755, 0.8063], ["O", 0.5212, 0.0189, 0.5079], ["O", 0.7622, 0.9424, 0.9442], ["O", 0.2476, 0.7671, 0.6087], ["O", 0.8667, 0.4276, 0.6912], ["N", 0.4183, 0.032, 0.6524], ["N", 0.9675, 0.959, 0.5029], ["O", 0.7678, 0.9265, 0.8359], ["N", 0.9067, 0.6064, 0.9079], ["N", 0.6277, 0.1325, 0.9624], ["Ti", 0.7949, 0.098, 0.6601], ["O", 0.7285, 0.1241, 0.713], ["Ti", 0.0222, 0.727, 0.9315], ["O", 0.5461, 0.6829, 0.6503], ["Y", 0.7595, 0.0485, 0.7787], ["N", 0.708, 0.7014, 0.8539], ["Ti", 0.9288, 0.3478, 0.6454], ["O", 0.5247, 0.2742, 0.8584], ["O", 0.5547, 0.7526, 0.9545], ["Ti", 0.4353, 0.5627, 0.8069], ["O", 0.4867, 0.443, 0.6188], ["N", 0.8917, 0.9477, 0.6596], ["O", 0.3656, 0.4155, 0.6934], ["O", 0.0002, 0.5012, 0.5144], ["Ti", 0.0978, 0.0199, 0.7989], ["O", 0.4168, 0.1703, 0.5816], ["N", 0.0063, 0.2216, 0.6732], ["O", 0.8021, 0.364, 0.7767], ["N", 0.2516, 0.2041, 0.7901], ["O", 0.965, 0.1178, 0.7879], ["Ti", 0.0269, 0.9086, 0.6302], ["O", 0.5587, 0.8819, 0.7055]]}, "definitions": "The barrier for holes is the channel's valence edge less the insulator's, and that for electrons is the insulator's conduction edge less the channel's. By our own rule, the glass's valence edge passes over one filled level for every 20 anions, which in oxides usually puts it 0.2 to 0.7 eV under the highest, and with nitrogen can put it further. Its conduction edge passes over up to as many empty levels that are spread over fewer than ten atoms.", "run_times": ["r²SCAN and HSE06 on the channel's crystal in our DFT code (8 atoms): 44 s on 16 vCPUs (Intel Xeon).", "melt, quench and vibrations of the glass with PET-MAD, 6 runs (106 atoms): 1,132 to 1,298 s each on 4 vCPUs (Intel Xeon).", "r²SCAN relaxation of the glass in our DFT code, 6 runs (106 atoms): 189 to 820 s each on 16 vCPUs (AMD EPYC, Intel Xeon).", "levels of the glass in our DFT code, once with HSE06 and twice with dielectric-dependent PBE0, 6 runs (106 atoms): 307 to 588 s each on 16 vCPUs (AMD EPYC, Intel Xeon).", "melt and quench of the insulator on the channel with PET-MAD, 10 runs (233 atoms): 724 to 2,183 s each on 16 vCPUs (AMD EPYC, Intel Xeon).", "r²SCAN relaxation of the stack in our DFT code, 10 runs (233 atoms): 303 to 699 s each on 16 vCPUs (AMD EPYC, Intel Xeon)."]}